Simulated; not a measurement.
{"formula": "CdTiO3", "space_group": "R-3", "property": "electronic permittivity and Born charges", "method": {"name": "HSE06 perturbation theory, with the ions held, on the structure from r²SCAN", "program": "dft", "known_error": "In our tests of HSE06 on 19 crystals without moments, the electronic permittivity was typically 2% from the measured one, and at worst 35% too low."}, "notes": ["The indices and the reflectance, at normal incidence, hold well below the gap and above the vibrations, and the polarisability is by Clausius and Mossotti's relation. A single permittivity is a mean over directions, and the single index and the reflectance follow from the mean electronic permittivity. The principal indices are listed lowest first, and the birefringence is their spread.", "Tensors have x along a and y in the plane of a and b, and a Born tensor is that of the atom at its site's listed position, with a row for each direction of the field.", "The structure's stability wasn't tested in HSE06.", "The remaining notes are on the crystal's structure and ground state.", "In a wide-gap oxide of Ti, V, Nb, Ta, Mo or W, the gap in r²SCAN is typically 0 to 15% below the measured edge of absorption, by our tests."], "values": {"electronic_permittivity": 4.74, "refractive_index": 2.18, "principal_refractive_indices": [2.077, 2.226, 2.226], "birefringence": 0.149, "reflectance_below_the_gap": 0.137, "electronic_polarisability_Å3_per_formula_unit": 7.83, "electronic_permittivity_tensor": [[4.95, 0, 0], [0, 4.95, 0], [0, 0, 4.31]], "born_charges_e": [{"site": "Cd", "mean": 2.68, "tensor": [[2.57, 0.01, 0], [-0.01, 2.57, 0], [0, 0, 2.89]]}, {"site": "Ti", "mean": 5.02, "tensor": [[5.73, 0.06, 0], [-0.06, 5.73, 0], [0, 0, 3.61]]}, {"site": "O", "mean": -2.57, "tensor": [[-3.47, -0.62, 0.7], [-0.57, -2.06, -0.38], [0.59, -0.35, -2.17]]}]}, "structure": {"cell": {"a": 5.247, "c": 14.866}, "sites": [["Cd", "6c", 0, 0, 0.1368], ["Ti", "6c", 0, 0, 0.3505], ["O", "18f", 0.0112, 0.3896, 0.9259]], "relaxed_in": "r²SCAN", "starting_structure": "a calculated one from the Materials Project"}, "ground_state": {"method": "r²SCAN", "program": "dft", "energy_above_hull_meV_per_atom": 0, "magnetic_order": "none"}, "run_times": {"this_property": ["HSE06 single point (10 atoms, 25 k-points): 5 s on 16 vCPUs (AMD EPYC).", "HSE06 DFPT permittivity and Born charges with their ground state (10 atoms, 25 k-points, further k-points of its own for the field's response): 25 s on 16 vCPUs (AMD EPYC).", "Together these used 8.0 vCPU-minutes."]}}